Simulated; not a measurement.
{"film": "amorphous Zn₂SiO₄", "guest": "La", "method": "Plane-wave PAW DFT in our DFT code, at Γ, in fixed periodic cells with one added atom of the guest. Many starts were proposed by a learned potential, and r²SCAN found every structure here, with a cutoff of 330 eV, coarse grids and a held total spin. Energies are single points at those structures, with a free spin and the program's search for lower electronic states, in r²SCAN, r²SCAN+rVV10 and PBEsol at 570 eV, and in HSE06 and DD-PBE0 at 510 eV. (The cutoffs are smooth, and the program's warnings quote their upper ends, 10% higher.) Another method may prefer another site, spin or path than r²SCAN's. DD-PBE0 is PBE0 with 1/ε∞ of exact exchange, here 0.32. A full shell with a wide gap was tested for a magnetic state only in r²SCAN. There is no spin–orbit coupling, and no thermal or zero-point term. A cell's highest filled and lowest empty Kohn–Sham levels are given where they lie at the guest, shifted for its images, which can put them outside the gap.", "cells": "The film is modelled by 5 periodic cells, with no surface, which were chosen from 8 for a low energy and a wide gap. They were quenched from the melt, with springs to keep hot anions from pairing: 5 by the learned potential NEP89, under 1 GPa, at a median of about 8 K/ps. The learned potential PET-MAD-S 1.6 then annealed each briefly and kept whichever of 320 or more local disturbances lowered it, and r²SCAN+rVV10 relaxed it to zero stress. This record uses 2 of them.", "check_against_measurements": "We found no measured energy of solution or charge level to check these against. Ten ions' bonds in silica, two silicate glasses and As₂Se₃ were a mean of 3.7% from those in X-ray absorption, and mostly too long, which missed our mark of 3%. The measured ions have compensating charges nearby, which these lack, and six are in a glass of another composition.", "known_errors": "Cells scatter by a median 0.14 eV, and in 10 trials another seed's first search moved the stablest energy by a mean of 0.15 eV (each about 6% of a typical one), and at worst by 0.65 eV. In cells four times as large, 9 energies at charge +1 moved by a mean of 0.02 eV (about 1%), 16 at +2 by 0.10 eV (2%), and 10 at higher charges by 0.25 eV (5%), and at worst by 0.53 eV. About a tenth of charged sites have a potential that is centred away from the guest, and can be further off. VASP's r²SCAN, at the same structures, differed from 21 energies of solution by a mean of 0.04 eV (1.5%). A search twice as hard found a site over 0.1 eV lower for 16 of 81 charges, and ended that much higher for 3. Real films have rarer and deeper sites, and other defects, than a few small cells do, and their density may differ.", "film_alone": {"atoms_in_a_cell": {"O": 64, "Si": 16, "Zn": 32}, "density_g_per_cm3": 4.56, "r²SCAN_permittivity_at_Γ_as_a_median_of_three_cells": {"static": 9.92, "optical": 3.15}, "gap_at_Γ_eV": {"r²SCAN": 2.85, "r²SCAN+rVV10": 2.79, "PBEsol": 2.27, "HSE06": 4.15, "DD-PBE0": 5.62}}, "definitions": "An energy of solution is that of moving one atom from its own crystal (fcc La, relaxed in each semilocal method on a dense mesh), or from the vacuum, to the lowest site found in a cell. Any electrons go to or from the middle of that method's gap. A real contact sets another Fermi level, and each eV higher adds the charge × 1 eV, so a negative energy needn't mean that the metal dissolves. A charge is the whole cell's, and needn't be the guest's oxidation state. Its images are corrected by Kumagai and Oba's scheme. Charges from 0 to +3 were tried. A learned potential relaxed over 100 starts in a cell, in its voids and its bonds, and at each charge r²SCAN relaxed the lowest few and some others. In cell 1 r²SCAN also started from low sites found there for Mo, Rh and In. In cell 2 r²SCAN also started from low sites found there for In and Rh. The guest replaces no atom, so a slow reaction with the film could end lower. A charge has values only if r²SCAN leaves no loose electron, hole or spin in the film in at least half of the cells, though the film's own bonds may take up or give a pair of electrons. A level under 0 or over the gap lies in a band. Two of the film's atoms count as bonded up to 0.33 Å over their covalent radii's sum, unless both are Si, Ge, B or P and they share two or more N, O or C neighbours. A bond is listed as broken or made only if their distance also changes by over 0.5 Å, and a metal's contacts with metals, Si or Ge aren't listed.", "stablest_charge_at_mid-gap": {"r²SCAN": "+3", "r²SCAN+rVV10": "+3", "PBEsol": "+3", "HSE06": "+3", "DD-PBE0": "+3"}, "its_mean_energy_of_solution_eV": {"from_its_crystal": {"r²SCAN": -6.86, "r²SCAN+rVV10": -7.2, "PBEsol": -6.83}, "from_the_free_atom": {"r²SCAN": -10.79, "r²SCAN+rVV10": -11.41, "PBEsol": -11.57, "HSE06": -11.27, "DD-PBE0": -11.73}}, "references'_moments_μB": {"the_free_atom": {"r²SCAN": 3.0, "r²SCAN+rVV10": 3.0, "PBEsol": 1.0, "HSE06": 1.0, "DD-PBE0": 1.0}}, "methods_agree_on": {"the_sign_from_its_crystal": true, "the_sign_from_the_free_atom": true}, "by_charge": {"+3": {"mean_from_its_crystal_eV": {"r²SCAN": -6.86, "r²SCAN+rVV10": -7.2, "PBEsol": -6.83}, "mean_from_the_free_atom_eV": {"r²SCAN": -10.79, "r²SCAN+rVV10": -11.41, "PBEsol": -11.57, "HSE06": -11.27, "DD-PBE0": -11.73}, "r²SCAN_lowest_sites": {"cell 1": {"from_its_crystal_eV": -6.3, "charge_correction_in_that_eV": 1.68, "film's_bonds_changed": {"broken": {"Zn–O": 21, "Si–O": 1}, "made": {"Zn–O": 16, "Si–O": 1}}, "neighbours_Å": "O 2.31, O 2.41, O 2.45, O 2.56, O 2.58, O 2.74, O 2.83, O 3.05", "guest's_Bader_charge_e": 2.26, "cell's_moment_μB": 0, "atoms_within_3.6_Å_of_the_guest_xyz": "O 1.36 1.63 -0.90; O -2.18 0.51 0.88; O -1.12 0.86 -2.00; O -0.07 -0.94 2.38; O 0.73 -2.46 0.24; O 2.47 -0.75 0.93; O 2.04 -1.16 -1.59; Si 2.25 -1.91 -0.18; O -0.81 -2.31 -1.81; Zn -2.83 0.56 -1.18; Si -2.00 1.94 1.70; O -0.70 1.82 2.71; Zn 2.60 0.62 -2.24; Si -0.10 -3.41 -0.80; O -1.74 3.02 0.51; O -2.21 -2.32 1.49; Zn 1.97 -0.99 2.80"}, "cell 2": {"from_its_crystal_eV": -7.42, "charge_correction_in_that_eV": 1.31, "film's_bonds_changed": {"broken": {"Zn–O": 32}, "made": {"Zn–O": 25}}, "neighbours_Å": "O 2.41, O 2.42, O 2.43, O 2.43, O 2.51, O 2.71, O 2.82", "guest's_Bader_charge_e": 2.28, "cell's_moment_μB": 0, "atoms_within_3.6_Å_of_the_guest_xyz": "O 1.52 -1.02 1.57; O -0.69 -2.00 1.17; O -0.29 2.30 -0.74; O -0.67 -1.57 -1.74; O -2.48 0.38 0.16; O 0.63 1.63 2.08; O 1.10 -0.05 -2.60; Si 0.52 -2.14 2.24; Zn -2.22 2.27 -0.25; Si -0.30 -0.78 -3.11; Zn 3.33 -0.91 0.84; O 3.42 -0.37 -1.01"}}}}, "charges_with_no_value": {"0": "In r²SCAN an electron lies in the film, away from the guest, in most or all of the cells.", "+1": "In r²SCAN an electron lies in the film, away from the guest, in most or all of the cells.", "+2": "In r²SCAN an electron lies in the film, away from the guest, in most or all of the cells."}, "run_times": ["the guest's starting places, by geometry alone, 2 runs: 12 to 27 s each on 4 vCPUs (Intel Xeon).", "relaxations with a learned potential, and not DFT, 16 runs (113 atoms): 4 to 27 s each on one shared H100.", "relaxations at each charge, in r²SCAN at the searches' cutoff, in our DFT code, 2 runs (113 atoms): 964 to 1,533 s each on 16 vCPUs (Intel Xeon 6975P-C).", "relaxations at each charge, in r²SCAN at the searches' cutoff, in our DFT code, 6 runs (113 atoms): 70 to 407 s each on 4 vCPUs (AMD EPYC, AMD EPYC 9755).", "single points in r²SCAN, then r²SCAN+rVV10, then PBEsol, with the search for lower states, in our DFT code, 6 runs (112 to 113 atoms): 65 to 250 s each on 8 vCPUs (AMD EPYC, AMD EPYC 9755, Intel Xeon 6975P-C, Intel Xeon Platinum 8488C).", "single points in HSE06, then DD-PBE0, with the search for lower states, in our DFT code, 2 runs (112 atoms): 13 to 15 s each on one H200.", "relaxations of the film with the guest taken out, in r²SCAN at the searches' cutoff, in our DFT code, 2 runs (112 atoms): 132 to 339 s each on 4 vCPUs (AMD EPYC 9755).", "single points in r²SCAN, with the search for lower states, in our DFT code, 2 runs (112 atoms): 92 to 121 s each on 8 vCPUs (AMD EPYC 9755).", "single points in HSE06, then DD-PBE0, with the search for lower states, in our DFT code, 4 runs (113 atoms): 20 to 29 s each on one H100.", "the free atom in r²SCAN, in our DFT code (1 atoms): 119 s on 8 vCPUs (AMD EPYC).", "the free atom in r²SCAN+rVV10, in our DFT code (1 atoms): 150 s on 8 vCPUs (AMD EPYC).", "the free atom in PBEsol, in our DFT code (1 atoms): 238 s on 8 vCPUs (AMD EPYC).", "the free atom in HSE06, in our DFT code (1 atoms): 66 s on 8 vCPUs (AMD EPYC).", "the free atom in DD-PBE0, in our DFT code (1 atoms): 339 s on 8 vCPUs (Intel Xeon).", "the guest's own crystal, relaxed in r²SCAN, in our DFT code (1 atoms): 37 s on 8 vCPUs (AMD EPYC).", "the guest's own crystal, relaxed in r²SCAN+rVV10, in our DFT code (1 atoms): 22 s on 8 vCPUs (AMD EPYC).", "the guest's own crystal, relaxed in PBEsol, in our DFT code (1 atoms): 11 s on 8 vCPUs (AMD EPYC)."]}